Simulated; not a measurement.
{"formula": "C14H16O8S", "space_group": "P2_1", "property": "Bader charges", "method": {"name": "r²SCAN+rVV10, with Bader's analysis of the density", "program": "our DFT code", "known_error": "In our tests on over 100 crystals, our DFT code's and VASP's mean charges of an element differed by 0.01 e in the median, and by about 0.3 e at most, in perchlorates, where our DFT code's match a calculation with all the electrons."}, "notes": ["Sites are numbered by element in the order of the structure's list, and are given only where an element's atoms differ by 0.05 e or more.", "A Bader charge is not an oxidation state: in a salt it's usually smaller, and in an alloy it also counts how the atoms share the space.", "Our own script averages the atoms' charges, and gives any maximum of the density on a bond between two like atoms of a non-metal or metalloid to those atoms.", "The remaining notes are on the crystal's structure and ground state.", "In a crystal of molecules, the gap in r²SCAN+rVV10 was typically 35 to 45% narrower than by G₀W₀ in our tests."], "structure": {"cell": {"a": 5.319, "b": 10.854, "c": 12.792, "beta": 101.14}, "sites": [["C", "2a", 0.0312, 0, 0.1579], ["C", "2a", 0.0396, 0.1592, 0.0162], ["C", "2a", 0.1307, 0.8898, 0.6549], ["C", "2a", 0.1183, 0.8921, 0.2108], ["C", "2a", 0.1371, 0.384, 0.4113], ["C", "2a", 0.1415, 0.0448, 0.0748], ["C", "2a", 0.1704, 0.264, 0.4777], ["C", "2a", 0.2698, 0.156, 0.4237], ["C", "2a", 0.2774, 0.4429, 0.5861], ["C", "2a", 0.32, 0.8292, 0.1803], ["C", "2a", 0.3447, 0.9798, 0.0461], ["C", "2a", 0.3564, 0.3094, 0.5774], ["C", "2a", 0.399, 0.8021, 0.8038], ["C", "2a", 0.4354, 0.8724, 0.0987], ["H", "2a", 0.0285, 0.8556, 0.2733], ["H", "2a", 0.0685, 0.6614, 0.4615], ["H", "2a", 0.1278, 0.5484, 0.819], ["H", "2a", 0.0873, 0.2415, 0.0657], ["H", "2a", 0.1148, 0.1702, 0.9433], ["H", "2a", 0.169, 0.6556, 0.0056], ["H", "2a", 0.1361, 0.1318, 0.3509], ["H", "2a", 0.2838, 0.3941, 0.363], ["H", "2a", 0.2916, 0.0769, 0.4776], ["H", "2a", 0.3713, 0.763, 0.8789], ["H", "2a", 0.4292, 0.0134, 0.9809], ["H", "2a", 0.4072, 0.322, 0.9235], ["H", "2a", 0.4567, 0.1777, 0.4054], ["H", "2a", 0.4998, 0.8898, 0.8163], ["H", "2a", 0.5016, 0.737, 0.7624], ["H", "2a", 0.4448, 0.8053, 0.4344], ["O", "2a", 0.0709, 0.7418, 0.4946], ["O", "2a", 0.1443, 0.8207, 0.742], ["O", "2a", 0.1661, 0.483, 0.488], ["O", "2a", 0.2484, 0.6449, 0.3022], ["O", "2a", 0.3072, 0.9442, 0.6296], ["O", "2a", 0.3035, 0.5072, 0.6636], ["O", "2a", 0.3202, 0.2401, 0.6679], ["O", "2a", 0.4507, 0.1181, 0.8234], ["S", "2a", 0.4356, 0.6938, 0.2466]], "relaxed_in": "r²SCAN+rVV10", "starting_structure": "a measured one from the Crystallography Open Database"}, "values": {"mean_charges_e": {"C": 0.35, "H": 0.11, "O": -1.23, "S": 3.24}, "charges_of_unlike_sites_e": {"C1": -0.03, "C2": -0.02, "C3": 1.71, "C4": -0.01, "C5": 0.42, "C6": -0.01, "C7": 0.58, "C8": -0.04, "C9": 1.67, "C10": -0.21, "C11": -0.03, "C12": 0.45, "C13": 0.4, "C14": -0.01, "H1": 0.11, "H2": 0.62, "H3": 0.08, "H4": 0.03, "H5": 0.04, "H6": 0.03, "H7": 0.05, "H8": 0.14, "H9": 0.06, "H10": 0.05, "H11": 0.08, "H12": 0.07, "H13": 0.05, "H14": 0.09, "H15": 0.07, "H16": 0.14, "O1": -1.16, "O2": -1.15, "O3": -1.12, "O4": -1.36, "O5": -1.22, "O6": -1.22, "O7": -1.21, "O8": -1.38}, "mean_basin_volumes_Å3": {"C": 8.8, "H": 6.0, "O": 15.8, "S": 5.5}}, "ground_state": {"method": "r²SCAN+rVV10", "program": "our DFT code", "energy_above_hull_meV_per_atom": 237, "magnetic_order": "none"}, "notes_on_the_results": {"notes": ["The basins leave out 3% of the cell, where the density is under 0.001 electrons per bohr³.", "The remaining notes are on the crystal's structure and ground state.", "Its volume ends 6% smaller than in the measured structure from which it began. The calculation leaves out thermal and zero-point expansion."]}, "run_times": {"this_property": ["Our DFT code, r²SCAN+rVV10 single point with Bader charges (78 atoms, 56 k-points): 73 s on 16 vCPUs (Intel Xeon)."]}}